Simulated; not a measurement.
{"formula": "C3H7MnNO7", "space_group": "P2_12_12_1", "property": "electric field gradients and quadrupole couplings", "method": {"name": "r²SCAN+U+rVV10 (U = 1.7 eV on Mn)", "program": "dft", "known_error": "In our tests on 74 crystals, none a known magnet or with a U, 83 quadrupole couplings lay typically 10% from the measured ones, but small ones can be far off, and in four salts with nearly degenerate d orbitals Fe's Mössbauer splittings were mostly 1.6 to 3 times too large."}, "notes": ["The gradients are for atoms at rest. Vzz is the tensor's principal value of largest size. A coupling is the size of eQVzz/h, for the isotope's tabulated quadrupole moment Q (Stone, IAEA, INDC(NDS)-0833, 2021). A site's number counts its element's sites in the structure's order.", "The gradients are those of the magnetic state, whose order, uneven filling of the orbitals or slight distortion can give a site a gradient or an asymmetry that the structure's symmetry forbids. Where it makes a site's atoms differ, the largest is given. An NQR line leaves out the hyperfine field of that order, which would split it.", "Our tests had no ²H, and no ¹⁴N in a molecule. Where water or a CH₃, NH₃ or NH₄ group turns, a measured coupling is an average, and can be far smaller.", "The remaining notes are on the crystal's structure and ground state.", "In our tests on oxides of divalent Mn or Ni, the gap in r²SCAN with a U was mostly too narrow, by up to 1.8 eV.", "r²SCAN+U+rVV10 can choose the wrong magnetic order, or give one to a crystal that really has none."], "values": {"sites": {"N": {"Vzz_1e21_V_per_m2": 8.89, "asymmetry": 0.14, "isotope": "14N", "quadrupole_coupling_size_MHz": 4.39, "highest_NQR_line_MHz": 3.45}, "H1": {"Vzz_1e21_V_per_m2": 2.53, "asymmetry": 0.05, "isotope": "2H", "quadrupole_coupling_size_MHz": 0.175, "highest_NQR_line_MHz": 0.133}, "H2": {"Vzz_1e21_V_per_m2": 2.55, "asymmetry": 0.06, "isotope": "2H", "quadrupole_coupling_size_MHz": 0.176, "highest_NQR_line_MHz": 0.135}, "H3": {"Vzz_1e21_V_per_m2": 2.54, "asymmetry": 0.1, "isotope": "2H", "quadrupole_coupling_size_MHz": 0.176, "highest_NQR_line_MHz": 0.136}, "H4": {"Vzz_1e21_V_per_m2": 2.15, "asymmetry": 0.08, "isotope": "2H", "quadrupole_coupling_size_MHz": 0.149, "highest_NQR_line_MHz": 0.115}, "H5": {"Vzz_1e21_V_per_m2": 2.48, "asymmetry": 0.03, "isotope": "2H", "quadrupole_coupling_size_MHz": 0.171, "highest_NQR_line_MHz": 0.13}, "H6": {"Vzz_1e21_V_per_m2": 2.7, "asymmetry": 0.28, "isotope": "2H", "quadrupole_coupling_size_MHz": 0.186, "highest_NQR_line_MHz": 0.153}, "H7": {"Vzz_1e21_V_per_m2": 2.48, "asymmetry": 0.04, "isotope": "2H", "quadrupole_coupling_size_MHz": 0.172, "highest_NQR_line_MHz": 0.13}, "Mn": {"Vzz_1e21_V_per_m2": -1.23, "asymmetry": 0.49, "Vzz_axis": "towards a neighbouring O", "isotope": "55Mn", "quadrupole_coupling_size_MHz": 9.78, "highest_NQR_line_MHz": 2.81}, "C1": {"Vzz_1e21_V_per_m2": 4.39, "asymmetry": 0.5}, "C2": {"Vzz_1e21_V_per_m2": 4.23, "asymmetry": 0.47}, "C3": {"Vzz_1e21_V_per_m2": 4.11, "asymmetry": 0.4}, "O1": {"Vzz_1e21_V_per_m2": -12.5, "asymmetry": 0.42, "isotope": "17O", "quadrupole_coupling_size_MHz": 7.73, "highest_NQR_line_MHz": 2.25}, "O2": {"Vzz_1e21_V_per_m2": 26.2, "asymmetry": 0.74, "isotope": "17O", "quadrupole_coupling_size_MHz": 16.2, "highest_NQR_line_MHz": 4.48}, "O3": {"Vzz_1e21_V_per_m2": -10.7, "asymmetry": 0.75, "isotope": "17O", "quadrupole_coupling_size_MHz": 6.62, "highest_NQR_line_MHz": 1.83}, "O4": {"Vzz_1e21_V_per_m2": -12.4, "asymmetry": 0.46, "isotope": "17O", "quadrupole_coupling_size_MHz": 7.69, "highest_NQR_line_MHz": 2.22}, "O5": {"Vzz_1e21_V_per_m2": -11.7, "asymmetry": 0.62, "isotope": "17O", "quadrupole_coupling_size_MHz": 7.23, "highest_NQR_line_MHz": 2.04}, "O6": {"Vzz_1e21_V_per_m2": -11.7, "asymmetry": 0.54, "isotope": "17O", "quadrupole_coupling_size_MHz": 7.27, "highest_NQR_line_MHz": 2.08}, "O7": {"Vzz_1e21_V_per_m2": -11.2, "asymmetry": 0.7, "isotope": "17O", "quadrupole_coupling_size_MHz": 6.91, "highest_NQR_line_MHz": 1.92}}}, "structure": {"cell": {"a": 7.762, "b": 7.889, "c": 12.811}, "sites": [["N", "4a", 0.0027, 0.1356, 0.2682], ["H", "4a", 0.02, 0.6454, 0.7068], ["H", "4a", 0.0629, 0.1046, 0.338], ["H", "4a", 0.0858, 0.7321, 0.219], ["H", "4a", 0.0948, 0.174, 0.2132], ["H", "4a", 0.0838, 0.814, 0.0321], ["H", "4a", 0.2005, 0.5343, 0.2894], ["H", "4a", 0.216, 0.665, 0.4847], ["Mn", "4a", 0.0661, 0.9923, 0.588], ["C", "4a", 0.0974, 0.2146, 0.7708], ["C", "4a", 0.191, 0.2993, 0.0461], ["C", "4a", 0.1727, 0.7916, 0.966], ["O", "4a", 0.0425, 0.3595, 0.0438], ["O", "4a", 0.0826, 0.4919, 0.2723], ["O", "4a", 0.1175, 0.3607, 0.8089], ["O", "4a", 0.1351, 0.6797, 0.9008], ["O", "4a", 0.1941, 0.1172, 0.4612], ["O", "4a", 0.2017, 0.1448, 0.7092], ["O", "4a", 0.2433, 0.1975, 0.1156]], "relaxed_in": "r²SCAN+U+rVV10 (U = 1.7 eV on Mn)", "starting_structure": "a measured one from the Crystallography Open Database"}, "ground_state": {"method": "r²SCAN+U+rVV10", "program": "dft", "energy_above_hull_meV_per_atom": 227, "magnetic_order": "antiferromagnetic"}, "notes_on_the_results": {"notes": ["By Löwdin's projections, Mn's d orbitals hold 5.20 electrons, and dxy + dx²−y² − (dxz + dyz)/2 − dz² is −0.01, with z along the axis of Vzz. These counts move charge from anions to cations, so they compare only between sites with like neighbours, and to about 0.03 electron. A positive imbalance makes Vzz more positive, but uneven p orbitals, which aren't counted, often outweigh it."]}, "run_times": {"this_property": ["r²SCAN+U+rVV10 single point with electric field gradients (76 atoms, 75 k-points, spin-polarised): 5.4 min on 16 vCPUs (Intel Xeon).", "r²SCAN+U+rVV10 single point (76 atoms, 75 k-points, spin-polarised): 8.3 min on 16 vCPUs (Intel Xeon).", "Together these used 3.6 vCPU-hours."]}}